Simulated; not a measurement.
{"formula": "Sr3MgSi2O8", "space_group": "P-3m1", "property": "band gap under pressure", "method": {"name": "r²SCAN, from cells of slightly less and more volume with the shape and atoms relaxed, at 0 K", "program": "dft", "known_error": "In our tests of r²SCAN on nine mostly stiff crystals without moments, the gap's dE/d ln V was on average 1.0 eV from the measured one and its dE/dP 7 meV per GPa, though a soft crystal's error per GPa can be many times that."}, "notes": ["The remaining notes are on the crystal's structure and ground state.", "The gap in r²SCAN is typically 20 to 30% too narrow, by our tests."], "structure": {"cell": {"a": 5.449, "c": 6.925}, "sites": [["Sr", "1a", 0, 0, 0], ["Sr", "2d", "1/3", "2/3", 0.3419], ["Mg", "1b", 0, 0, 0.5], ["Si", "2d", "1/3", "2/3", 0.7775], ["O", "2d", "1/3", "2/3", 0.0075], ["O", "6i", 0.1733, 0.8267, 0.6841]], "relaxed_in": "r²SCAN", "starting_structure": "a calculated one from the Alexandria database"}, "values": {"gap_slope_with_pressure_meV_per_GPa": 64.6, "gap_slope_with_log_volume_eV": -7.13, "least_direct_gap_slope_with_log_volume_eV": -6.14, "hydrostatic_bulk_modulus_GPa": 110}, "ground_state": {"method": "r²SCAN", "program": "dft", "energy_above_hull_meV_per_atom": 6, "band_gap_eV": 5.66, "magnetic_order": "none"}, "notes_on_the_results": {"notes": ["With 2% less and more volume (steps of 0.02 in ln V), and the shape and atoms relaxed, the pressure changes by +2.30 and −2.11 GPa, which is a bulk modulus of 110 GPa. Each 1% of volume changes a by 0.36% and c by 0.28%.", "The r²SCAN gap changes by +142 meV when squeezed and by −144 meV when stretched, so dE/d ln V is −7.13 eV and dE/dP is 64.6 meV per GPa.", "The least direct gap changes by +121 meV when squeezed and by −124 meV when stretched, so its dE/d ln V is −6.14 eV and its dE/dP is 55.7 meV per GPa.", "The remaining notes are on the crystal's structure and ground state.", "The crystal lies 6 meV per atom above another structure of this formula, one from the Materials Project in space group C2/c."]}, "run_times": {"this_property": ["r²SCAN relaxation in a fixed cell, 5 runs (14 atoms, 288 k-points): from 7 s (2 steps) to 18 s (5 steps) on 16 vCPUs (AMD EPYC), summing to 57 s.", "r²SCAN single point with band energies, 3 runs (14 atoms, 72 k-points, bands at 46 k-points): 12 to 16 s each on 4 vCPUs (AMD EPYC), summing to 43 s.", "Together these used 18 vCPU-minutes."]}}